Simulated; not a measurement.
{"formula": "AgBi2NbO6", "space_group": "P2_1/c", "property": "large polarons", "method": {"name": "r²SCAN, by Fröhlich's model and Feynman's solution of it, from the band masses, the Born charges and the vibrations at Γ", "program": "dft", "known_error": "In our tests on six simple semiconductors and halides, the electrons' coupling lay within 20% of the value that follows from measurements in five (listed by Devreese, arXiv:cond-mat/0004497) and was half of it in CuCl (whose measured phonon we took from memory), and holes, edges of d or f bands and compounds of Pb, Bi or Po weren't tested."}, "notes": ["The values leave out spin–orbit coupling.", "The remaining notes are on the crystal's structure and ground state.", "r²SCAN puts Cu's and Ag's filled d levels too high, so such a compound's gap is typically 0.8 to 1.5 eV too narrow, and can close.", "With spin–orbit coupling a gap in r²SCAN is usually too narrow, so it needn't be nearer the real one than the gap without."], "caution": "Some of these results are doubtful; see the notes after them.", "structure": {"cell": {"a": 5.741, "b": 5.247, "c": 11.189, "beta": 119.11}, "sites": [["Ag", "2a", 0, 0, 0], ["Bi", "4e", 0.2074, 0.047, 0.7185], ["Nb", "2d", 0.5, 0, 0.5], ["O", "4e", 0.1566, 0.1959, 0.4229], ["O", "4e", 0.3021, 0.7653, 0.8663], ["O", "4e", 0.4175, 0.6733, 0.1371]], "relaxed_in": "r²SCAN", "starting_structure": "a calculated one from the Alexandria database"}, "values": {"electron_frohlich_coupling": null, "electron_polaron_binding_meV": null, "electron_polaron_mass_m_e": null, "hole_frohlich_coupling": null, "hole_polaron_binding_meV": null, "hole_polaron_mass_m_e": null, "mean_longitudinal_polar_phonon_meV": null}, "ground_state": {"method": "r²SCAN", "program": "dft", "energy_above_hull_meV_per_atom": 51, "magnetic_order": "none"}, "notes_on_the_results": {"notes": ["A vibration at Γ is imaginary, at 63i cm⁻¹, so the crystal would distort. That vibration's kinetic energy is 49% Bi and 47% O. The model can't be solved with that vibration. ε∞, which doesn't depend on the vibrations, is 6.26.", "The remaining notes are on the crystal's structure and ground state.", "The crystal's relaxation moved far from the starting structure."]}, "run_times": {"this_property": ["r²SCAN DFPT Γ-point phonons, permittivity and Born charges with their ground state (20 atoms, 60 k-points, further k-points of its own for the field's response): 2.5 min on 16 vCPUs (Intel Xeon).", "r²SCAN single point with band energies, 2 runs (20 atoms, 36 k-points, bands at 105 k-points): 20 to 22 s each on 16 vCPUs (Intel Xeon).", "r²SCAN single point with band energies, 3 runs (20 atoms, 36 k-points, bands at 16 k-points): 17 to 22 s each on 4 vCPUs (Intel Xeon), summing to 56 s.", "Together these used 56 vCPU-minutes."]}}